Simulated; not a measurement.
{"formula": "Y2MnPt9", "space_group": "P4/mmm", "property": "magnetic ground state among collinear orders", "method": {"name": "r²SCAN", "program": "dft", "known_error": "On metals of V to Ni other than oxides and halides in our tests, it told rightly whether a magnet has a net moment or is an antiferromagnet in 82 of 96, made strong magnets' net moments 14% too large on average, and gave moments to 13 of 22 that have no magnetic order. Its competing phases and elements may have used any of our builds. Put on one zero, their energies agreed within 0.13 meV per atom in nine of ten, but about one magnetic run in fifty ended in another state."}, "notes": ["The moments are spins alone, and a site's is that within a sphere whose radius is about 0.4 of its atom's shortest bond.", "A label such as Pt1 counts that element's sites, in the structure's order.", "The values with spin–orbit coupling rest on a further run, with no atom moved and the spins started along c. All the others leave it out.", "The polarisation is averaged over about 0.1 eV.", "Moments that are too large can reverse the polarisation's sign, as they do in iron.", "In our tests r²SCAN made most magnetic metals' net moments too large, a few by over half. A weak moment can be several times too large, and even a large one may not be real."], "caution": "Some of these results are doubtful; see the notes after them.", "values": {"magnetic_order": "ferromagnetic", "kind_of_order_is_decided_in_this_method": false, "net_moment_μB_per_formula_unit": 4.87, "magnetisation_T": 0.29, "site_moments_μB": {"Mn": 4.16, "Pt1": 0.15, "Pt4": 0.14}, "spin_polarisation_at_fermi_level_percent": 6, "with_spin_orbit": {"sizes_of_spin_moments_μB": {"Mn": 4.14, "Pt": {"from": 0.01, "to": 0.12}}, "net_spin_moment_μB_per_formula_unit": 4.71}, "without_it_on_the_same_k_points": {"sizes_of_spin_moments_μB": {"Mn": 4.16, "Pt": {"from": 0.03, "to": 0.15}}, "net_spin_moment_μB_per_formula_unit": 4.94}, "list_of_orders": [{"order": "spins opposed in half of the Mn–Mn pairs at 4.04 Å and all at 12.09 Å", "energy_meV_per_magnetic_atom": -13.5}, {"order": "spins opposed in half of the Mn–Mn pairs at 4.04 Å and none at 12.09 Å", "energy_meV_per_magnetic_atom": -13.0}, {"order": "spins opposed in none of the Mn–Mn pairs at 4.04 Å and all at 12.09 Å", "energy_meV_per_magnetic_atom": -6.0}, {"order": "parallel spins", "energy_meV_per_magnetic_atom": 0}, {"order": "spins opposed in all of the Mn–Mn pairs at 4.04 Å and none at 12.09 Å", "energy_meV_per_magnetic_atom": 46}]}, "structure": {"cell": {"a": 4.045, "c": 12.086}, "sites": [["Y", "2g", 0, 0, 0.3282], ["Mn", "1a", 0, 0, 0], ["Pt", "1c", 0.5, 0.5, 0], ["Pt", "2e", 0, 0.5, 0.5], ["Pt", "2h", 0.5, 0.5, 0.328], ["Pt", "4i", 0, 0.5, 0.155]], "relaxed_in": "r²SCAN", "starting_structure": "a calculated one from the Alexandria database"}, "ground_state": {"method": "r²SCAN", "program": "dft", "energy_above_hull_meV_per_atom": 21}, "notes_on_the_results": {"notes": ["By their coarse meshes of k-points, the list's energies can be several meV off.", "The magnetic order is undecided, since the lowest states are too close to rank with confidence. One of them has opposed spins and no net moment, and the values are for another.", "This is the lowest state found from six collinear starts. The list's distances and energies, per Mn, are from rougher runs with fewer k-points, on the structure relaxed from parallel spins. With the full k-points, and relaxed only where that promised a gain, the best other state lies 1.4 meV per Mn higher. The list leaves out further states, from +64 up."]}}